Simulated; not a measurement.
{"formula": "HfV2O6", "space_group": "C2/m", "property": "surface energy and band edges", "of": {"face": "(0 0 1)", "termination": "O, with V at 0.54 Å beneath it as cut"}, "method": {"name": "r²SCAN+U (U = 1 eV on V) on a slab, with HSE06 for the band edges that are marked so", "program": "dft", "known_error": "Magnets with a gap are untested, and on ten faces of other crystals ionisation energies were on average 0.8 eV too low in r²SCAN and 0.4 eV off in HSE06, and up to 1.7 and 1.1 too low. No slab in those tests had a U."}, "notes": ["The slab was started in the crystal's magnetic order, and no other was tried at the face.", "The band edges are the crystal's own, and leave out the face's states in the gap.", "The moments are sizes, for each element's outermost atoms, however deep those lie. Each is within a sphere whose radius is about 0.4 of its atom's shortest bond, so a change in that bond at the face changes the value by that alone.", "The cut breaks 11.4 V–O (1.97 Å) bonds per nm², for the two new faces together.", "The slab is bare and stoichiometric. A learned potential (PET-OMat) chose its cut and starting positions, from which r²SCAN+U relaxed it, with its middle held. A reconstruction may have been missed.", "The values leave out spin–orbit coupling.", "The remaining notes are on the crystal's structure and ground state.", "r²SCAN+U can choose the wrong magnetic order, or give one to a crystal that really has none.", "A U can give moments to a compound with one d electron that really has none, as it does the metal SrVO₃, and VO₂, whose ions really pair."], "caution": "Some of these results are doubtful; see the notes after them.", "structure": {"cell": {"a": 10.33, "b": 3.385, "c": 7.069, "beta": 97.7}, "sites": [["Hf", "2a", 0, 0, 0], ["V", "4i", 0.2534, 0, 0.677], ["O", "4i", 0.1188, 0, 0.7857], ["O", "4i", 0.1926, 0, 0.4003], ["O", "4i", 0.397, 0, 0.8784]], "relaxed_in": "r²SCAN+U (U = 1 eV on V)", "starting_structure": "a calculated one from the Alexandria database", "slab": {"atoms": 36, "thickness_A": 28.0, "surface_cell": {"a": 3.39, "b": 5.44, "gamma": 108.1}}}, "values": {"surface_energy_J_per_m2": 0.66, "ionisation_energy_eV": 5.44, "electron_affinity_eV": 4.03, "ionisation_energy_hse06_eV": 6.49, "electron_affinity_hse06_eV": 3.54, "gap_at_face_eV": 1.16, "empty_surface_states_below_conduction_bottom_eV": 0.24, "tensile_surface_stress_averaged_over_directions_N_per_m": 2.0, "outer_atoms_move_out_from_slab_middle_A": {"O": 0.06}, "moment_within_spheres_of_topmost_atoms_μB": {"V": 0.74}, "their_moment_within_spheres_in_the_crystal_μB": {"V": 0.73}}, "ground_state": {"method": "r²SCAN+U", "program": "dft", "energy_above_hull_meV_per_atom": 57, "magnetic_order": "antiferromagnetic"}, "notes_on_the_results": {"notes": ["In HSE06 the crystal and the slab may have their open shells in different states, so its band edges are less sure.", "In the slab's middle, the orbitals that have a U started from the crystal's own filling. Near its faces they went on from a thinner slab's, which had started from that too. The free atoms were slightly shaken. Some or all of the outer V ions ended in another filling than the crystal's. The outer ions' other fillings weren't searched, and one may lie lower."]}, "run_times": {"this_property": ["The learned potential PET-OMat, first guess at the structure, which DFT may not use (18 atoms): 13 s on 4 vCPUs (AMD EPYC).", "The learned potential PET-OMat, screening and relaxations of candidate slabs, 5 runs: from 7 s (at most 96 atoms) to 13 min (at most 96 atoms, 12 faces) on 16 vCPUs (AMD EPYC), summing to 26 min.", "r²SCAN+U relaxation in a fixed cell, 9 runs (spin-polarised): from 32 s (18 atoms, 60 k-points, 6 steps) to 39 min (126 atoms, 4 k-points, cell with vacuum, 12 steps) on 16 vCPUs (Intel Xeon), summing to 73 min.", "r²SCAN+U single point, 9 runs (spin-polarised): from 10 s (18 atoms, 72 k-points) to 8.6 min (54 atoms, 64 k-points, cell with vacuum) on 16 vCPUs, summing to 23 min.", "r²SCAN+U single point, 3 runs (18 atoms, spin-polarised): from 37 s (60 k-points) to 42 s (12 k-points, cell with vacuum) on 4 vCPUs (Intel Xeon), summing to 2.0 min.", "r²SCAN+U single point with band energies, 2 runs (spin-polarised, cell with vacuum): 3.0 min (36 atoms, 24 k-points, bands at 53 k-points) and 23 min (180 atoms, 4 k-points, bands at 14 k-points) on 16 vCPUs (Intel Xeon).", "r²SCAN+U single point with band energies (18 atoms, 36 k-points, bands at 1 k-point, spin-polarised): 20 s on 4 vCPUs (Intel Xeon).", "HSE06 single point with band energies (18 atoms, 36 k-points, bands at 2 k-points, spin-polarised): 38 s on 16 vCPUs (AMD EPYC).", "HSE06 single point (18 atoms, 12 k-points, spin-polarised, cell with vacuum): 4.8 min on 16 vCPUs (Intel Xeon).", "HSE06 single point (126 atoms, 2 k-points, spin-polarised, cell with vacuum): 4.8 h on 32 vCPUs (Intel Xeon).", "Together these used 194 vCPU-hours.", "These runs were for 3 cuts of its faces together."]}}